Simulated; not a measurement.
{"material": "Dy on InGaP₂(001)", "family": "semiconductors under one contact", "design": {"semiconductor": "InGaP2", "face": "(001)", "contact": "Dy"}, "name": "Dy on InGaP₂(001)", "semiconductor": "InGaP2", "semiconductor_face": "(001)", "contact": "Dy", "contact_structure": "hcp", "contact_space_group": "P6_3/mmc", "spin": "none, so any magnetic order is left out", "terminating_element": null, "segregated_element": null, "method": "Periodic cells of alternating semiconductor and contact, each with two interfaces and its own orientation of the contact, which takes the strain. The learned potential PET-MAD chose each cell's endings and arrangement. Our DFT code then relaxed all but the semiconductor's middle in r²SCAN (PAW, 480 eV). A barrier joins r²SCAN's Fermi level to the bulk's HSE06 band edges through the electrostatic potential in that middle, with spin–orbit coupling in the valence edge. It and the interface energy are means of the cell's two interfaces. The interface energy is against the bulk semiconductor and the strained contact, whose strain energy is the learned potential's, at the chemical potentials given, which are in the middle of any range that is left free, and against the pure element for any added atoms. That with no reservoir has each cell at the potentials that favour it least, of those that the two crystals allow with the difference between the two mixed elements held as given. A relaxation has settled once its forces are under 0.12 eV/Å and the next step promises under 0.03 eV, or once they are under 0.35 eV/Å and two steps have gained under 0.03 eV.", "check_against_measurements": {"summary": "The calculated electron barriers were compared with 84 published values, for cleanly laid metals and a few silicides on 16 semiconductors, and their difference between two semiconductors under one contact was 0.42 eV off (root mean square), or 0.38 eV without two partly finished cases. Diamond, SiC, GaN and ZnO were then set aside, as their barriers had been 0.6 to 1.2 eV off in separate checks of changing the contact, and on the other eleven it was 0.30 eV off, against 0.58 eV for predicting none, with barriers that were 0.16 eV too low on average, and nearly 0.4 eV on ZnS, ZnTe and CdTe. The difference between two contacts on one III–V crystal was worse than predicting none, and so was that between two nitrides or other such compounds on Si or Ge. On Ge, counting a later comparison, six of the seven contacts that were calculated under 0.35 eV measure 0.49 to 0.60. The ordered alloys, InAs, GaSb, AlSb, AlP, BP, BAs, BeTe, CdSe, the polar faces of CdS, compound contacts on any of these but Si and Ge, hole barriers, interface energies and the effect of changing the face are unchecked.", "properties": {"electron barrier": {"bar": "missed, with an error in a change of 0.42 eV, against a bar of 0.40 and 1.50 for predicting no change, once two partly finished cases are counted", "least_change_taken_as_resolved": "0.45 eV"}}, "failed": {"a barrier's change between two contacts on one III–V crystal": "an error in a change of 0.22 eV, against a bar of 0.40 and 0.17 for predicting no change", "a barrier's change between two nitrides or other such compounds on Si or Ge": "an error in a change of 0.36 eV, against a bar of 0.40 and 0.26 for predicting no change"}}, "known_limit": "Where our DFT code holds a lanthanide's 4f shell in the core, it uses pslibrary's PAW files with an added f projector. That projector was set by agreement with VASP, so a repeat in VASP isn't wholly independent.", "notes": ["the 4f electrons of Dy are held in the core, as for a trivalent atom", "every interface is clean and at 0 K; the search lets the outer 3 to 4 Å of each crystal mix, which for a reactive metal can take up most or all of the contact, as that may be only 11 Å thick", "the search is short and can miss the lowest arrangement, and the barriers have no image lowering or band bending", "the k-mesh is shifted to leave out the zone's centre, so states at a band's very edge aren't sampled; a negative barrier means that the Fermi level lies in the band, and its size is rough", "VASP supplied the band edges' small steps from the k-mesh to the true extrema, and the spin–orbit shift", "the learned potential was given Y in place of Dy", "the two mixed elements' chemical potentials differ as the energies of formation of InP and GaP do, or as nearly as the contact allows", "InGaP₂ is an ordered crystal, which stands for the alloy with equal parts"], "caution": "Some of these results are doubtful; see the notes after them.", "electron_barrier_eV": 0.5, "hole_barrier_eV": 1.24, "hse06_band_gap_eV": 1.73, "interface_energy_J_per_m2": -3.64, "interface_energy_with_no_reservoir_J_per_m2": -3.4, "values_are": "means over the cells", "cells_without_a_result": 0, "barrier_standard_error_eV": 0.16, "barrier_standard_error_is": "from these cells' scatter", "chemical_potentials_against_the_elements_eV": {"In": -0.35, "Ga": -0.64, "P": -0.35, "Dy": 0.0}, "cells": [{"contact_face": "(10-10)", "contact_strains_percent": [3.9, 1.2], "area_angstrom2": 64.1, "formula": "Dy29Ga16In16P38", "electron_barrier_eV": 0.66, "hole_barrier_eV": 1.07, "interface_energy_J_per_m2": -3.56, "rough_electron_barriers_at_the_semiconductors_upper_and_lower_faces_from_the_field_in_its_middle_eV": [0.88, 0.45], "depth_of_the_deepest_atom_whose_bonding_differs_from_the_bulks_angstrom": 4.0, "k_mesh": [6, 2, 1], "largest_force_eV_per_angstrom": 0.094, "relaxation_settled": true, "thickest_mixed_layer_angstrom": 8.7, "contact_atoms": 29, "contact_atoms_over_3.6_angstrom_from_the_semiconductors": 4, "structure_from_the_learned_potential": {"lattice_angstrom": [[4.002, 4.002, 0.0], [-8.004, 8.004, 0.0], [5.651, -6.801, 38.936]], "species": ["Dy", "P", "Dy", "Dy", "P", "P", "Dy", "In", "Dy", "P", "Dy", "P", "In", "P", "Dy", "Dy", "In", "In", "Dy", "P", "P", "P", "P", "Ga", "Ga", "Ga", "Ga", "P", "P", "P", "P", "In", "In", "In", "In", "P", "P", "P", "P", "Ga", "Ga", "Ga", "Ga", "P", "P", "P", "P", "In", "In", "In", "In", "P", "P", "P", "P", "Ga", "Ga", "Ga", "Ga", "P", "P", "P", "P", "In", "In", "In", "In", "P", "P", "Ga", "P", "Dy", "P", "Ga", "Ga", "Dy", "Dy", "Dy", "P", "P", "Dy", "Ga", "P", "Dy", "P", "Dy", "Dy", "Dy", "Dy", "Dy", "Dy", "Dy", "Dy", "Dy", "Dy", "Dy", "Dy", "Dy", "Dy"], "cartesian_positions_angstrom": [[-1.307, 5.398, -17.555], [-6.06, 12.392, -17.606], [-1.997, 6.292, -14.33], [-4.301, 10.791, -15.512], [-6.175, 8.654, -15.61], [-1.229, 3.72, -15.36], [1.137, 5.423, -15.119], [-3.563, 3.901, -13.092], [-5.059, 7.177, -13.58], [-2.824, 8.975, -13.806], [-7.57, 10.064, -13.527], [-5.473, 12.017, -13.253], [-0.974, 4.524, -11.919], [-6.241, 8.499, -11.523], [-4.07, 10.316, -11.567], [-2.136, 1.862, -10.606], [1.139, 2.947, -10.244], [-2.017, 5.649, -9.629], [-6.002, 8.004, -8.842], [-3.978, 9.971, -8.519], [-0.298, 1.902, -8.387], [0.159, 6.044, -8.379], [-4.1, 6.051, -8.343], [0.059, 8.014, -7.044], [-3.704, 8.023, -7.028], [-0.242, -0.119, -7.005], [-0.057, 3.988, -7.099], [-1.87, 8.018, -5.663], [-5.997, 8.006, -5.801], [1.874, 3.973, -5.699], [-1.985, 4.015, -5.713], [-2.001, 6.003, -4.164], [-6.003, 6.003, -4.164], [2.001, 2.001, -4.164], [2.001, 6.003, -4.164], [0.0, 6.003, -2.616], [-4.002, 6.003, -2.616], [-4.002, 10.005, -2.616], [0.0, 2.001, -2.616], [0.0, 8.004, -1.308], [-4.002, 8.004, -1.308], [0.0, 0.0, -1.308], [0.0, 4.002, -1.308], [-2.001, 8.004, 0.0], [-6.003, 8.004, 0.0], [2.001, 4.002, 0.0], [-2.001, 4.002, 0.0], [-2.001, 6.003, 1.549], [-6.003, 6.003, 1.549], [2.001, 2.001, 1.549], [2.001, 6.003, 1.549], [0.0, 6.003, 3.098], [-4.002, 6.003, 3.098], [-4.002, 10.005, 3.098], [0.0, 2.001, 3.098], [0.0, 8.004, 4.406], [-4.002, 8.004, 4.406], [0.0, 0.0, 4.406], [0.0, 4.002, 4.406], [-1.96, 8.012, 5.629], [-6.041, 8.116, 5.673], [2.001, 4.025, 5.802], [-2.013, 3.93, 5.803], [-6.117, 6.083, 7.103], [-1.974, 6.035, 7.188], [-5.65, 10.035, 7.421], [-1.876, 1.955, 7.492], [-3.984, 6.869, 8.592], [-0.108, 5.869, 9.061], [-2.503, 8.723, 9.294], [0.043, 1.918, 9.31], [-5.593, 8.387, 10.223], [-3.754, 10.443, 10.369], [0.468, 3.927, 10.438], [-0.743, 7.54, 10.614], [-2.788, 5.563, 10.687], [3.339, 4.422, 11.902], [-2.373, 9.103, 12.407], [-4.372, 7.1, 12.459], [-1.503, 3.898, 12.653], [0.316, 6.111, 12.925], [0.97, 2.967, 12.922], [-3.878, 10.72, 14.11], [-5.834, 8.62, 14.343], [-1.16, 7.767, 14.539], [-3.115, 5.724, 14.542], [-0.733, 3.21, 15.304], [2.546, 3.889, 16.013], [-2.662, 9.344, 16.176], [0.049, 6.516, 16.599], [-4.515, 7.153, 18.168], [0.794, 1.653, 18.049], [-1.844, 4.518, 18.516], [-3.898, 10.375, 19.381], [1.532, 4.841, 19.432], [-1.134, 7.902, 19.628], [-6.926, 5.761, 22.837], [1.5, 0.899, 21.478], [-2.124, 3.388, 21.755]]}, "structure_relaxed_in_r2scan": {"lattice_angstrom": [[4.002, 4.002, 0.0], [-8.004, 8.004, 0.0], [5.455, -6.161, 38.85]], "species": ["Dy", "P", "Dy", "Dy", "P", "P", "Dy", "In", "Dy", "P", "Dy", "P", "In", "P", "Dy", "Dy", "In", "In", "Dy", "P", "P", "P", "P", "Ga", "Ga", "Ga", "Ga", "P", "P", "P", "P", "In", "In", "In", "In", "P", "P", "P", "P", "Ga", "Ga", "Ga", "Ga", "P", "P", "P", "P", "In", "In", "In", "In", "P", "P", "P", "P", "Ga", "Ga", "Ga", "Ga", "P", "P", "P", "P", "In", "In", "In", "In", "P", "P", "Ga", "P", "Dy", "P", "Ga", "Ga", "Dy", "Dy", "Dy", "P", "P", "Dy", "Ga", "P", "Dy", "P", "Dy", "Dy", "Dy", "Dy", "Dy", "Dy", "Dy", "Dy", "Dy", "Dy", "Dy", "Dy", "Dy", "Dy"], "cartesian_positions_angstrom": [[-1.971, 5.262, -17.595], [-5.497, 12.266, -17.493], [-1.852, 6.043, -14.171], [-4.181, 10.849, -15.427], [-6.118, 8.764, -15.501], [-0.834, 3.78, -15.503], [1.283, 5.656, -15.416], [-3.745, 3.992, -13.087], [-4.916, 7.265, -13.563], [-2.773, 9.067, -13.616], [-7.478, 10.227, -13.541], [-5.457, 12.242, -13.333], [-1.018, 4.458, -11.794], [-6.167, 8.577, -11.526], [-4.097, 10.497, -11.577], [-2.192, 1.826, -10.683], [1.124, 2.927, -10.221], [-2.08, 5.476, -9.507], [-5.985, 8.055, -8.836], [-3.962, 9.993, -8.557], [-0.351, 1.912, -8.416], [0.128, 6.016, -8.39], [-4.175, 6.038, -8.312], [0.032, 7.987, -7.042], [-3.736, 8.015, -7.009], [-0.241, -0.109, -7.02], [-0.073, 3.966, -7.106], [-1.889, 8.007, -5.659], [-6.008, 8.018, -5.799], [1.875, 3.978, -5.7], [-2.002, 4.012, -5.71], [-2.001, 6.003, -4.164], [-6.003, 6.003, -4.164], [2.001, 2.001, -4.164], [2.001, 6.003, -4.164], [0.0, 6.003, -2.616], [-4.002, 6.003, -2.616], [-4.002, 10.005, -2.616], [0.0, 2.001, -2.616], [0.0, 8.004, -1.308], [-4.002, 8.004, -1.308], [0.0, 0.0, -1.308], [0.0, 4.002, -1.308], [-2.001, 8.004, 0.0], [-6.003, 8.004, 0.0], [2.001, 4.002, 0.0], [-2.001, 4.002, 0.0], [-2.001, 6.003, 1.549], [-6.003, 6.003, 1.549], [2.001, 2.001, 1.549], [2.001, 6.003, 1.549], [0.0, 6.003, 3.098], [-4.002, 6.003, 3.098], [-4.002, 10.005, 3.098], [0.0, 2.001, 3.098], [0.0, 8.004, 4.406], [-4.002, 8.004, 4.406], [0.0, 0.0, 4.406], [0.0, 4.002, 4.406], [-1.957, 7.97, 5.606], [-6.041, 8.08, 5.674], [2.008, 3.971, 5.817], [-2.023, 3.925, 5.798], [-5.954, 6.025, 7.094], [-2.019, 6.019, 7.218], [-5.833, 9.974, 7.473], [-1.908, 1.941, 7.485], [-4.014, 6.921, 8.616], [-0.111, 5.882, 9.044], [-2.504, 8.74, 9.237], [-0.016, 1.914, 9.302], [-5.593, 8.496, 10.288], [-3.713, 10.514, 10.266], [0.341, 3.928, 10.416], [-0.586, 7.702, 10.493], [-2.688, 5.733, 10.677], [3.368, 4.364, 11.899], [-2.302, 9.156, 12.34], [-4.312, 7.174, 12.41], [-1.397, 3.918, 12.54], [0.371, 6.173, 12.779], [1.01, 2.952, 12.823], [-3.768, 10.751, 14.096], [-5.731, 8.638, 14.364], [-1.051, 7.838, 14.444], [-3.054, 5.833, 14.532], [-0.7, 3.221, 15.14], [2.558, 3.917, 15.884], [-2.553, 9.362, 16.152], [0.145, 6.564, 16.503], [-4.404, 7.123, 17.917], [0.849, 1.668, 17.892], [-1.799, 4.553, 18.19], [-3.805, 10.401, 19.396], [1.625, 4.924, 19.421], [-1.284, 7.911, 19.558], [-7.742, 6.391, 22.851], [0.921, 1.49, 21.289], [-2.022, 4.104, 21.536]]}}, {"contact_face": "(10-10)", "contact_strains_percent": [-1.4, -4.0], "area_angstrom2": 96.1, "formula": "Dy44Ga24In24P56", "electron_barrier_eV": 0.33, "hole_barrier_eV": 1.4, "interface_energy_J_per_m2": -3.73, "rough_electron_barriers_at_the_semiconductors_upper_and_lower_faces_from_the_field_in_its_middle_eV": [0.17, 0.5], "k_mesh": [4, 4, 1], "largest_force_eV_per_angstrom": 0.079, "relaxation_settled": false, "thickest_mixed_layer_angstrom": 7.0, "contact_atoms": 44, "contact_atoms_over_3.6_angstrom_from_the_semiconductors": 0, "structure_from_the_learned_potential": {"lattice_angstrom": [[4.002, 8.004, 0.0], [-8.004, 8.004, 0.0], [-2.798, 4.175, 38.043]], "species": ["P", "Dy", "Dy", "P", "Dy", "Dy", "P", "Dy", "Dy", "Dy", "P", "P", "In", "Dy", "In", "P", "Dy", "P", "Dy", "Dy", "Dy", "Dy", "In", "In", "In", "In", "Dy", "Dy", "P", "P", "P", "P", "P", "P", "Ga", "Ga", "Ga", "Ga", "Ga", "Ga", "P", "P", "P", "P", "P", "P", "In", "In", "In", "In", "In", "In", "P", "P", "P", "P", "P", "P", "Ga", "Ga", "Ga", "Ga", "Ga", "Ga", "P", "P", "P", "P", "P", "P", "In", "In", "In", "In", "In", "In", "P", "P", "P", "P", "P", "P", "Ga", "Ga", "Ga", "Ga", "Ga", "Ga", "P", "P", "P", "P", "P", "P", "In", "In", "In", "In", "In", "In", "P", "P", "P", "P", "P", "P", "Dy", "Dy", "Dy", "Dy", "Ga", "Ga", "Dy", "Ga", "Ga", "Ga", "Ga", "P", "Dy", "P", "P", "Dy", "Dy", "Dy", "Dy", "Dy", "P", "Dy", "P", "P", "P", "Dy", "Dy", "Dy", "Dy", "Dy", "Dy", "Dy", "Dy", "Dy", "Dy", "Dy", "Dy", "Dy", "Dy", "Dy", "Dy", "Dy"], "cartesian_positions_angstrom": [[-7.844, 7.476, -16.138], [-1.992, 9.494, -16.076], [-5.133, 8.916, -15.481], [-3.946, 11.529, -15.336], [1.948, 5.349, -15.454], [-1.833, 4.293, -14.318], [-0.598, 6.846, -15.4], [1.303, 8.933, -15.474], [0.244, 1.534, -13.994], [-2.126, 13.692, -14.414], [-4.263, 3.656, -15.607], [0.667, 4.221, -13.21], [-2.898, 7.429, -13.86], [-4.752, 11.442, -12.562], [-5.529, 8.407, -12.292], [1.824, 9.603, -12.717], [0.064, 6.945, -12.534], [-2.396, 12.667, -11.881], [-3.966, 5.846, -11.414], [-0.749, 10.666, -12.783], [-4.047, 14.857, -11.458], [-0.618, 3.321, -10.972], [-2.702, 8.837, -11.029], [-1.632, 6.228, -9.757], [1.808, 5.655, -9.781], [1.602, 8.784, -9.957], [-5.84, 8.284, -9.16], [-2.101, 11.865, -9.262], [-0.148, 10.006, -8.483], [-4.028, 5.98, -8.529], [-0.072, 1.932, -8.574], [-3.87, 14.099, -8.531], [-3.997, 10.08, -8.446], [0.073, 5.967, -7.99], [-3.873, 3.974, -7.095], [-3.842, 8.065, -7.029], [-4.094, 12.009, -6.987], [-0.091, -0.005, -7.051], [-0.054, 3.834, -7.009], [-0.001, 8.124, -6.975], [-1.974, 12.004, -5.785], [-5.982, 8.018, -5.798], [-6.046, 11.988, -5.707], [2.005, 8.022, -5.694], [-2.01, 3.981, -5.691], [-1.968, 8.0, -5.679], [-2.001, 10.005, -4.164], [-6.003, 6.003, -4.164], [-6.003, 10.005, -4.164], [2.001, 6.003, -4.164], [-2.001, 2.001, -4.164], [-2.001, 6.003, -4.164], [0.0, 10.005, -2.616], [-4.002, 6.003, -2.616], [-4.002, 10.005, -2.616], [-4.002, 14.007, -2.616], [0.0, 2.001, -2.616], [0.0, 6.003, -2.616], [-4.002, 4.002, -1.308], [-4.002, 8.004, -1.308], [-4.002, 12.006, -1.308], [0.0, 0.0, -1.308], [0.0, 4.002, -1.308], [0.0, 8.004, -1.308], [-2.001, 12.006, 0.0], [-6.003, 8.004, 0.0], [-6.003, 12.006, 0.0], [2.001, 8.004, 0.0], [-2.001, 4.002, 0.0], [-2.001, 8.004, 0.0], [-2.001, 10.005, 1.549], [-6.003, 6.003, 1.549], [-6.003, 10.005, 1.549], [2.001, 6.003, 1.549], [-2.001, 2.001, 1.549], [-2.001, 6.003, 1.549], [0.0, 10.005, 3.098], [-4.002, 6.003, 3.098], [-4.002, 10.005, 3.098], [-4.002, 14.007, 3.098], [0.0, 2.001, 3.098], [0.0, 6.003, 3.098], [-4.002, 4.002, 4.406], [-4.002, 8.004, 4.406], [-4.002, 12.006, 4.406], [0.0, 0.0, 4.406], [0.0, 4.002, 4.406], [0.0, 8.004, 4.406], [-1.993, 12.033, 5.671], [-6.014, 8.046, 5.732], [-6.013, 12.115, 5.757], [2.003, 7.975, 5.769], [-2.008, 3.902, 5.733], [-1.992, 7.911, 5.71], [-1.784, 9.985, 7.078], [-6.087, 10.119, 7.242], [-1.985, 14.02, 7.216], [-1.983, 5.879, 7.25], [-1.96, 1.919, 7.376], [1.968, 6.061, 7.453], [-3.91, 9.927, 8.606], [0.011, 2.126, 9.123], [-0.164, 6.09, 9.09], [-3.901, 14.143, 9.104], [-3.921, 5.922, 9.143], [0.014, 10.02, 9.046], [-2.148, 8.136, 9.816], [-5.742, 7.966, 9.862], [-1.968, 11.99, 9.798], [-1.956, 3.963, 10.356], [3.295, 8.222, 10.532], [0.724, 8.184, 10.684], [1.922, 5.271, 10.939], [-4.516, 10.681, 10.784], [-3.771, 6.186, 11.986], [-3.609, 8.781, 12.236], [-0.321, 10.069, 12.361], [-0.342, 4.435, 12.575], [-6.99, 9.951, 12.223], [-5.719, 7.411, 12.632], [-4.74, 13.733, 13.283], [-1.182, 7.076, 13.208], [2.143, 8.355, 13.349], [-3.002, 11.546, 13.059], [-2.83, 4.065, 14.027], [1.332, 4.482, 14.813], [0.311, 1.505, 15.005], [-3.031, 14.732, 15.091], [-2.821, 7.11, 15.583], [-1.401, 12.355, 15.061], [0.78, 7.261, 15.439], [-4.679, 8.989, 14.887], [-0.994, 9.563, 15.68], [-4.384, 5.39, 17.306], [-6.494, 10.06, 17.638], [-0.95, 5.932, 17.062], [-3.562, 11.679, 16.624], [2.242, 9.104, 16.999], [-6.505, 6.986, 19.59], [-0.633, 3.919, 19.629], [-3.235, 8.595, 18.154], [-5.614, 13.541, 18.51], [0.134, 10.788, 19.328], [-3.041, 6.173, 20.558], [-5.929, 10.315, 21.142], [-0.031, 7.452, 19.96], [-2.934, 11.559, 19.929], [-1.186, 0.875, 20.539]]}, "structure_relaxed_in_r2scan": {"lattice_angstrom": [[4.002, 8.004, 0.0], [-8.004, 8.004, 0.0], [-2.126, 4.68, 37.418]], "species": ["P", "Dy", "Dy", "P", "Dy", "Dy", "P", "Dy", "Dy", "Dy", "P", "P", "In", "Dy", "In", "P", "Dy", "P", "Dy", "Dy", "Dy", "Dy", "In", "In", "In", "In", "Dy", "Dy", "P", "P", "P", "P", "P", "P", "Ga", "Ga", "Ga", "Ga", "Ga", "Ga", "P", "P", "P", "P", "P", "P", "In", "In", "In", "In", "In", "In", "P", "P", "P", "P", "P", "P", "Ga", "Ga", "Ga", "Ga", "Ga", "Ga", "P", "P", "P", "P", "P", "P", "In", "In", "In", "In", "In", "In", "P", "P", "P", "P", "P", "P", "Ga", "Ga", "Ga", "Ga", "Ga", "Ga", "P", "P", "P", "P", "P", "P", "In", "In", "In", "In", "In", "In", "P", "P", "P", "P", "P", "P", "Dy", "Dy", "Dy", "Dy", "Ga", "Ga", "Dy", "Ga", "Ga", "Ga", "Ga", "P", "Dy", "P", "P", "Dy", "Dy", "Dy", "Dy", "Dy", "P", "Dy", "P", "P", "P", "Dy", "Dy", "Dy", "Dy", "Dy", "Dy", "Dy", "Dy", "Dy", "Dy", "Dy", "Dy", "Dy", "Dy", "Dy", "Dy", "Dy"], "cartesian_positions_angstrom": [[-7.836, 8.073, -15.742], [-2.282, 8.45, -16.737], [-5.348, 9.465, -15.424], [-4.221, 11.923, -15.04], [0.896, 4.413, -15.109], [-2.502, 3.888, -14.0], [-1.063, 6.33, -15.354], [1.082, 8.163, -15.392], [-0.319, 1.4, -13.355], [-2.58, 14.034, -14.365], [-4.278, 2.529, -16.063], [-0.066, 4.004, -12.519], [-3.478, 7.27, -14.09], [-5.203, 11.534, -12.308], [-5.672, 8.449, -12.231], [0.756, 9.471, -12.867], [-0.678, 6.775, -12.59], [-2.515, 12.444, -11.953], [-4.247, 5.828, -11.458], [-1.858, 10.374, -13.687], [-3.892, 14.549, -11.107], [-1.586, 2.981, -10.305], [-2.932, 8.866, -11.091], [-1.884, 6.2, -9.753], [1.688, 5.244, -9.88], [1.555, 8.129, -10.814], [-5.893, 8.387, -9.078], [-2.016, 11.755, -9.268], [0.159, 10.117, -8.649], [-4.142, 6.008, -8.463], [0.084, 2.057, -8.338], [-3.92, 14.056, -8.417], [-3.875, 9.986, -8.406], [0.014, 5.981, -8.132], [-3.869, 3.982, -7.08], [-3.85, 7.996, -6.955], [-4.04, 12.028, -6.985], [-0.104, 0.05, -7.001], [0.006, 3.942, -6.926], [0.079, 8.194, -7.17], [-1.957, 11.998, -5.754], [-5.982, 8.02, -5.746], [-5.982, 12.014, -5.674], [1.968, 8.02, -5.699], [-1.996, 4.003, -5.664], [-1.879, 8.007, -5.726], [-2.001, 10.005, -4.164], [-6.003, 6.003, -4.164], [-6.003, 10.005, -4.164], [2.001, 6.003, -4.164], [-2.001, 2.001, -4.164], [-2.001, 6.003, -4.164], [0.0, 10.005, -2.616], [-4.002, 6.003, -2.616], [-4.002, 10.005, -2.616], [-4.002, 14.007, -2.616], [0.0, 2.001, -2.616], [0.0, 6.003, -2.616], [-4.002, 4.002, -1.308], [-4.002, 8.004, -1.308], [-4.002, 12.006, -1.308], [0.0, 0.0, -1.308], [0.0, 4.002, -1.308], [0.0, 8.004, -1.308], [-2.001, 12.006, 0.0], [-6.003, 8.004, 0.0], [-6.003, 12.006, 0.0], [2.001, 8.004, 0.0], [-2.001, 4.002, 0.0], [-2.001, 8.004, 0.0], [-2.001, 10.005, 1.549], [-6.003, 6.003, 1.549], [-6.003, 10.005, 1.549], [2.001, 6.003, 1.549], [-2.001, 2.001, 1.549], [-2.001, 6.003, 1.549], [0.0, 10.005, 3.098], [-4.002, 6.003, 3.098], [-4.002, 10.005, 3.098], [-4.002, 14.007, 3.098], [0.0, 2.001, 3.098], [0.0, 6.003, 3.098], [-4.002, 4.002, 4.406], [-4.002, 8.004, 4.406], [-4.002, 12.006, 4.406], [0.0, 0.0, 4.406], [0.0, 4.002, 4.406], [0.0, 8.004, 4.406], [-1.997, 12.052, 5.662], [-6.007, 8.036, 5.759], [-6.0, 12.068, 5.738], [2.002, 7.98, 5.767], [-2.019, 3.894, 5.704], [-1.999, 7.976, 5.713], [-1.913, 10.065, 7.156], [-5.998, 10.106, 7.314], [-2.04, 13.989, 7.293], [-2.027, 5.896, 7.188], [-1.946, 1.926, 7.388], [1.982, 6.02, 7.416], [-3.902, 9.966, 8.843], [0.039, 2.091, 9.068], [-0.174, 5.948, 8.919], [-4.001, 14.069, 9.128], [-3.921, 5.93, 9.102], [0.025, 10.112, 9.054], [-1.919, 8.11, 9.663], [-5.752, 7.916, 9.937], [-1.965, 12.046, 10.16], [-2.043, 4.01, 10.23], [3.36, 8.056, 10.459], [0.9, 8.477, 10.732], [1.746, 5.428, 10.929], [-4.679, 10.591, 11.11], [-3.471, 6.484, 11.532], [-2.628, 9.433, 12.169], [-0.272, 10.224, 12.334], [-0.554, 4.46, 12.538], [-7.368, 10.144, 11.907], [-5.741, 6.244, 12.281], [-5.11, 14.054, 13.362], [-1.007, 7.071, 13.025], [2.032, 8.568, 13.477], [-3.378, 11.981, 13.281], [-3.615, 4.626, 13.761], [1.279, 4.194, 14.599], [0.44, 1.464, 14.627], [-3.183, 14.747, 15.188], [-2.933, 6.993, 15.058], [-1.815, 12.315, 15.475], [0.607, 7.684, 15.764], [-4.815, 8.593, 13.785], [-1.369, 9.588, 15.296], [-4.018, 4.696, 17.439], [-6.577, 9.856, 17.248], [-1.096, 5.605, 16.514], [-3.912, 11.667, 17.066], [2.185, 9.892, 16.773], [-6.351, 6.522, 18.645], [-0.104, 4.121, 19.398], [-3.705, 8.207, 17.387], [-5.788, 14.264, 17.612], [1.062, 10.678, 20.177], [-3.068, 6.853, 20.272], [-5.528, 9.88, 20.541], [-0.248, 7.957, 18.694], [-2.167, 10.615, 19.452], [-0.653, 0.441, 20.062]]}}], "notes_on_the_results": {"notes": ["in cells 1 and 2 the two interfaces together are rich in the semiconductor's anions, as the search could choose among a face's endings and add atoms; a real contact with fewer to draw on could have another barrier", "in cell 2 none of the contact's atoms is clear of the semiconductor's, so the Fermi level is the reacted layer's, which needn't be a metal", "the relaxation of cell 2 stopped before it had settled, so those values aren't a fully relaxed interface's", "in all of its cells the two crystals have mixed, so the interface isn't abrupt: the barrier there is that of the mixed layer found, and not of the contact's own crystal and face, and the interface energy includes the heat of that reaction, as far as this thin cell and short search let it go", "the search could add or remove atoms at the chemical potentials given, as if from a reservoir, and the interface energy includes what that gained; had the two crystals been their only source, with pure elements left over or the alloy's proportions shifted, the same cells would give −3.40 J/m², or less if those elements reacted in turn", "in cell 2 the thin contact has sheared, changed its structure or lost its order, as most atoms in its middle have left its crystal's sites, and the interface energy includes what that gained", "along (001) this ordered alloy is a stack of pure planes, and the search tried only three of each face's four endings, so which parent compound's layer meets the contact, and a surplus of up to a plane, may come from that limit or from only a slight preference"]}, "run_times": ["structure search with the learned potential PET-MAD, 2 runs (99 to 148 atoms): 353 to 838 s each on 16 vCPUs (AMD EPYC).", "r²SCAN relaxation in our DFT code, 2 runs (99 to 148 atoms): 234 to 1,098 s each on 16 vCPUs (AMD EPYC).", "r²SCAN single point in our DFT code (99 atoms): 278 s on 16 vCPUs (AMD EPYC).", "r²SCAN single point in our DFT code (148 atoms): 277 s on 60 vCPUs (AMD EPYC)."]}